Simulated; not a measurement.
{"formula": "CaZrIrO6", "space_group": "P-31c", "property": "Bader charges", "method": {"name": "r²SCAN, with Bader's analysis of the density", "program": "our DFT code", "known_error": "In our tests on over 100 crystals, our DFT code's and VASP's mean charges of an element differed by 0.01 e in the median, and by about 0.3 e at most, in perchlorates, where our DFT code's match a calculation with all the electrons."}, "notes": ["A Bader charge is not an oxidation state: in a salt it's usually smaller, and in an alloy it also counts how the atoms share the space.", "Our own script averages the atoms' charges, and gives any maximum of the density on a bond between two like atoms of a non-metal or metalloid to those atoms.", "The values leave out spin–orbit coupling.", "The remaining notes are on the crystal's structure and ground state.", "With spin–orbit coupling a gap in r²SCAN is usually too narrow, so it needn't be nearer the real one than the gap without.", "The magnetic orders were compared without spin–orbit coupling, which is strong on Ir, and can change which is lowest.", "r²SCAN can choose the wrong magnetic order, or give one to a crystal that really has none."], "caution": "The crystal's structure or ground state is in some doubt; see the notes after the results.", "values": {"mean_charges_e": {"Ca": 1.67, "Zr": 2.66, "Ir": 2.29, "O": -1.1}, "mean_basin_volumes_Å3": {"Ca": 12.3, "Zr": 10.2, "Ir": 10.6, "O": 14.6}}, "structure": {"cell": {"a": 5.322, "c": 9.85}, "sites": [["Ca", "2b", 0, 0, 0], ["Zr", "2c", "1/3", "2/3", 0.25], ["Ir", "2d", "2/3", "1/3", 0.25], ["O", "12i", 0.0233, 0.3744, 0.6409]], "relaxed_in": "r²SCAN", "starting_structure": "a calculated one from the Alexandria database"}, "ground_state": {"method": "r²SCAN", "program": "our DFT code", "energy_above_hull_meV_per_atom": 75, "magnetic_order": "antiferromagnetic", "kind_of_order_is_decided_in_this_method": false}, "notes_on_the_results": {"notes": ["The remaining notes are on the crystal's structure and ground state.", "The magnetic order is undecided, since the states that were compared may fill their orbitals differently.", "The ground state's band edges weren't searched for again with spin–orbit coupling, so its gap with that may be too wide.", "Without a U, the gap in r²SCAN of a compound with moments on an open d shell can be several times too narrow."]}, "run_times": {"this_property": ["Our DFT code, r²SCAN single point with Bader charges (36 atoms, 90 k-points, spin-polarised): 41 s on 16 vCPUs (AMD EPYC)."]}}